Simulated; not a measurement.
{"molecule": "CF3Cl", "what": "The cross section and rate for the ionisation of chlorotrifluoromethane by electrons, with its polarisability, in the gas", "formula": "CClF3", "about": "Each species is calculated as one molecule in vacuum, in its lowest form found. Molecules are chosen to fill series, and some have never been made.", "series": ["The ions of the trifluoromethyl compounds CF3X, in the gas", "The ions of MF3Cl, in the gas", "The ions of CClX3, in the gas", "The ions of CF3X, in the gas", "The ions of CFₙCl, in the gas", "The ions of CF₄₋ₙClₙ, in the gas"], "method": {"structure": "The lowest form found of the neutral, a singlet, from starts that the learned potential OrbMol-v2 proposed. It was relaxed in ωB97X-D3(BJ), in PySCF.", "cross_section": "The binary-encounter-Bethe (BEB) model of Kim and Rudd (Phys. Rev. A 50, 3954), a formula with no fitted constant, on the binding and kinetic energies of Hartree–Fock orbitals from PySCF 2.15.1. Those are in def2-TZVP. The level with the largest share (94%) of the orbital that ωB97X-D3(BJ)'s ion lacks is moved to ωB97M-V's vertical ionisation energy, as is any that lies above that, and the others keep Hartree–Fock's energies, which are often too deep. The rates depend strongly on those levels, so they're rougher than the peak. It's the total over all the ions that a collision gives, but leaves out excitation followed by autoionisation. Orbitals of like energies are listed together. Atoms beyond Ne have that basis uncontracted, and SBKJC core potentials, after Huo and Kim (Chem. Phys. Lett. 319, 576). Ionisation from those cores is left out.", "on_G₀W₀'s_levels": "The same sum, on ωB97X-D3(BJ)'s orbitals in that basis, with their binding energies from PySCF's G₀W₀ (density-fitted, by analytic continuation), and with no level moved. Each estimates a band of the photoelectron spectrum, without spin–orbit coupling, though beyond about 20 eV a real band often breaks up into satellites. Levels that DFT puts deeper than 40 eV only keep DFT's energies, and are marked so. A level's make-up is Löwdin's, in the free atoms' orbitals.", "dipole_and_polarisability": "ωB97M-V without its VV10 term, in PySCF, with all electrons in x2c-TZVPPall and diffuse functions. The polarisability is the electronic part alone, from the dipole in small static fields."}, "checks_against_measurements": ["On 13 measured peak cross sections of main-group molecules (etchants, CO2 and halides of Si, Ga, Ge and Sn), BEB on Hartree–Fock's levels is off by a mean of 1.54 Å² (20.6%), and it misses the limits that were set beforehand (20% in values, 50% in their differences, and 85% of those with the right sign). Its mean signed error is -9.8%, and its largest is 3.71 Å². Its differences between related molecules are 38% off, and 10 of the 11 that are clearly not zero have the right sign. On those 13, BEB on G₀W₀'s levels is off by 22.7%, and misses the limits too. On 7 more (alcohols, oxides of nitrogen and C2H2), which are too few to judge, the two are off by 12.5% and 20.6%, or 16.1% and 19.5% with a rough value for SiMe4.", "The rates, and the cross sections away from the peak, aren't checked.", "On 240 measured photoelectron bands up to 20 eV, of 50 small closed-shell molecules with no metal (matched in order), G₀W₀ is off by a mean of 0.24 eV (1.6%) and at most 1.0 eV, which passes the limit of 3% that was set beforehand. On 58 measured first bands of closed shells, many with heavy atoms, G₀W₀ is off by a mean of 0.15 eV (1.3%) and at most 0.5 eV, which passes the limit of 3% that was set beforehand. Radicals' aren't checked.", "On 16 measured polarisabilities (of hydrides, halides, three metallocenes and OsO4), ωB97M-V is off by a mean of 0.31 Å³ (3.6%), which passes the limit of 6% that was set beforehand, as do its trends. Its mean signed error is -2.2%, and its largest is 0.93 Å³. Its differences between related molecules are 11% off, and 23 of the 23 that are clearly not zero have the right sign."], "vertical_ionisation_energy_eV": {"ωB97M-V": 12.97, "PBE0-D3(BJ)": 12.86, "r²SCAN-D4": 12.71, "B2GP-PLYP-D3(BJ)": 12.99, "CCSD(T)": 13.06}, "Hartree–Fock_orbitals_[binding_eV,kinetic_eV,electrons]": [[13.8, 27.9, 4, "moved to the ionisation energy"], [16.3, 55.4, 2], [18.5, 95.1, 2], [18.9, 90.8, 4], [20.1, 84.6, 4], [22.4, 60.6, 2], [23.4, 75.6, 4], [26.5, 75.7, 2], [32.3, 24.8, 2], [45.4, 105.0, 4], [48.1, 90.7, 2], [315.2, 436.6, 2], [717.5, 1013.4, 6]], "BEB_cross_section_Å²": {"15 eV": 0.311, "20 eV": 1.18, "30 eV": 3.24, "50 eV": 5.61, "70 eV": 6.55, "100 eV": 6.92, "200 eV": 6.17, "500 eV": 3.99, "1000 eV": 2.52}, "its_peak": {"eV": 104, "Å²": 6.92}, "BEB_rate_coefficient_for_Maxwellian_electrons_m³_per_s": {"kT = 2 eV": {"value": 3.9e-17, "with_the_methods'_highest_and_lowest_ionisation_energies": [3.7e-17, 4.5e-17]}, "kT = 3 eV": {"value": 4.9e-16, "with_the_methods'_highest_and_lowest_ionisation_energies": [4.7e-16, 5.4e-16]}, "kT = 5 eV": {"value": 4.5e-15, "with_the_methods'_highest_and_lowest_ionisation_energies": [4.4e-15, 4.8e-15]}, "kT = 10 eV": {"value": 3.2e-14, "with_the_methods'_highest_and_lowest_ionisation_energies": [3.1e-14, 3.3e-14]}}, "on_G₀W₀'s_levels": {"G₀W₀_levels_[binding_eV,kinetic_eV,electrons,make-up]": [[13.1, 31.6, 4, "91% Cl 3p"], [15.2, 63.7, 2, "52% F 2p, 39% Cl 3p"], [16.0, 97.0, 2, "100% F 2p"], [16.7, 89.2, 4, "95% F 2p"], [17.7, 84.8, 4, "98% F 2p"], [20.2, 52.9, 2, "46% F 2p"], [21.3, 77.3, 4, "73% F 2p"], [23.9, 79.5, 2, "55% F 2p"], [27.4, 24.7, 2, "64% Cl 3s"], [39.2, 105.3, 4, "81% F 2s"], [40.5, 88.9, 2, "67% F 2s, 22% C 2s", "DFT's"], [288.3, 436.0, 2, "100% C 1s", "DFT's"], [675.5, 1012.8, 6, "100% F 1s", "DFT's"]], "BEB_cross_section_Å²": {"15 eV": 0.259, "20 eV": 1.37, "30 eV": 3.79, "50 eV": 6.44, "70 eV": 7.46, "100 eV": 7.83, "200 eV": 6.93, "500 eV": 4.46, "1000 eV": 2.81}, "its_peak": {"eV": 102, "Å²": 7.83}, "BEB_rate_coefficient_for_Maxwellian_electrons_m³_per_s": {"kT = 2 eV": 3.8e-17, "kT = 3 eV": 5.1e-16, "kT = 5 eV": 5e-15, "kT = 10 eV": 3.6e-14}, "agreement": "Its first level, at 13.13 eV, is 1% above ωB97M-V's vertical ionisation energy without its spin–orbit shift. Its peak is 13% above that on Hartree–Fock's levels, and its rate at kT = 3 eV is 6% above theirs."}, "in_ωB97M-V": {"dipole_moment_D": 0.49, "mean_polarisability_Å³": 4.74}, "atoms_in_ωB97X-D3(BJ)_Å": "C 0.000 0.000 0.000; F -0.657 -1.151 -0.092; F -0.875 0.996 -0.087; F 0.591 0.057 1.189; Cl 1.193 0.124 -1.279", "run_times": ["ωB97X-D3(BJ) relaxations of a neutral species, with its vibrations, and its single points in four functionals and with spin–orbit coupling, and its ions at that structure, its Hartree–Fock orbitals and its dipole in small fields, in PySCF (5 atoms): 194 s on 4 vCPUs (AMD EPYC).", "ωB97X-D3(BJ) single points of a neutral and its cation, with the neutral's Hartree–Fock orbitals and G0W0 levels, in PySCF (5 atoms): 28 s on 4 vCPUs (AMD EPYC)."]}